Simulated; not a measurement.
{"formula": "Y6Ru2Ga", "space_group": "Immm", "property": "relaxed structure and formation energy", "method": {"name": "r²SCAN", "program": "dft", "known_error": "On alloys and other crystals with few anions or none in our tests, it missed measured formation enthalpies by 0.05 eV per atom and volumes by 1.5% on average. Its competing phases and elements may have used any of our builds. Put on one zero, their energies agreed within 0.13 meV per atom in nine of ten, but about one magnetic run in fifty ended in another state."}, "notes": ["A learned potential took the relaxation's first steps, and DFT finished it. No distortion of lower symmetry was looked for, except any that an order of spins or orbitals brings, so the crystal may be unstable against one.", "The hull is built from a list of measured and predicted phases of these elements, in the same method. Most of those were relaxed by a learned potential and then loosely by DFT, which in a few left the potential's cell as it was.", "In our tests the cohesive energies of 22 transition metals missed by 0.4 eV per atom on average, and a compound carries its elements' errors in proportion.", "The states at the Fermi level are averaged over about 0.1 eV.", "A label such as Y1 counts that element's sites, in the structure's order.", "The formation energy is relative to hcp Y (ferromagnetic in r²SCAN, unlike the real metal; the moments lower that metal by about 40 meV per Y atom), hcp Ru and α-Ga.", "Our list of phases has no other structure of this formula, so none was compared."], "values": {"formation_energy_eV_per_atom": -0.385, "energy_above_hull_meV_per_atom": 35, "cohesive_energy_eV_per_atom": 4.85, "band_gap_eV": 0.0, "states_at_fermi_level_per_eV_per_atom": 0.87, "unenhanced_sommerfeld_coefficient_mJ_per_K2_per_mol_of_atoms": 2.05, "density_g_per_cm3": 5.86, "volume_Å3_per_atom": 25.33, "magnetic_order": "none", "dimensions_of_bonding": 3, "is_polar": false, "nearest_neighbours_Å": {"Ru–Ru": 2.55, "Y–Ru": 2.73, "Ru–Ga": 3.09, "Y–Ga": 3.11}, "neighbours": {"Y1": "2 Ru at 2.77 and 3.21 Å, 2 Ga at 3.11 and 3.23 Å and 8 Y at 3.46 to 3.60 Å", "Y2": "3 Ru (1 at 2.73 and 2 at 2.98 Å), 1 Ga at 3.41 Å and 10 Y at 3.46 to 3.80 Å", "Y3": "3 Ru (1 at 2.94 and 2 at 2.97 Å), 2 Ga at 3.11 and 3.69 Å and 9 Y at 3.41 to 3.80 Å", "Ru1": "8 Y (2 at 2.77, 2 at 2.94 and 4 at 2.98 Å), 1 Ga at 3.09 Å and 1 Ru at 3.36 Å", "Ru2": "1 Ru at 2.55 Å and 8 Y (2 at 2.73, 4 at 2.97 and 2 at 3.21 Å)", "Ga1": "12 Y (4 at 3.23, 4 at 3.41 and 4 at 3.69 Å) [icosahedron]", "Ga2": "2 Ru at 3.09 Å and 8 Y at 3.11 Å"}, "lowest_mixture_of_other_formulas": [{"formula": "Y5Ru2", "space_group": "C2/c", "share_of_atoms": 0.778, "formation_energy_eV_per_atom": -0.323, "structure_is_from": "the Materials Project"}, {"formula": "YGa", "space_group": "Cmcm", "share_of_atoms": 0.222, "formation_energy_eV_per_atom": -0.764, "structure_is_from": "the Materials Project"}], "energy_above_that_mixture_meV_per_atom": 35}, "structure": {"cell": {"a": 9.335, "b": 9.531, "c": 10.251}, "sites": [["Y", "8l", 0, 0.3044, 0.2425], ["Y", "8m", 0.1858, 0, 0.1703], ["Y", "8n", 0.2784, 0.3211, 0], ["Ru", "4g", 0, 0.1762, 0], ["Ru", "4i", 0, 0, 0.3758], ["Ga", "2b", 0, 0.5, 0.5], ["Ga", "2d", 0.5, 0, 0.5]], "relaxed_in": "r²SCAN", "before_relaxation": {"source": "a calculated one from the Alexandria database", "space_group": "Immm", "cell": {"a": 9.374, "b": 9.494, "c": 10.326}, "sites": [["Y", "8l", 0, 0.3039, 0.2432], ["Y", "8m", 0.1877, 0, 0.1697], ["Y", "8n", 0.2785, 0.3205, 0], ["Ru", "4g", 0, 0.1763, 0], ["Ru", "4i", 0, 0, 0.3745], ["Ga", "2b", 0, 0.5, 0.5], ["Ga", "2d", 0.5, 0, 0.5]]}}, "notes_on_the_results": {"notes": ["No lower state came from starting with parallel or opposed spins. The first, coarse run had moments, which died in the relaxation."]}, "run_times": {"relaxation_and_ground_state": ["The learned potential PET-MAD, first guess at the structure, which DFT may not use (18 atoms): 9 s on 4 vCPUs (Intel Xeon).", "r²SCAN single point, 2 runs (18 atoms): 36 s (72 k-points, light settings) and 57 s (3×3×3 k-mesh, spin-polarised) on 4 vCPUs (Intel Xeon).", "r²SCAN single point, 12 runs (18 atoms): from 10 s to 85 s (both of those: 72 k-points, spin-polarised, light settings) on 16 vCPUs, summing to 6.3 min.", "r²SCAN relaxation, 2 runs (18 atoms, 96 k-points, spin-polarised, 7 steps): 81 s to 2.1 min each on 16 vCPUs (Intel Xeon).", "r²SCAN single point with band energies (18 atoms, 96 k-points, bands at 107 k-points): 43 s on 16 vCPUs (Intel Xeon).", "Together these used 2.9 vCPU-hours."]}}